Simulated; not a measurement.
{"film": "amorphous In–Sn oxide (In:Sn = 9:1)", "defect": "an oxygen vacancy", "series": "Oxygen vacancies in amorphous In–Sn oxide (In:Sn = 9:1), from site to site", "method": "Plane-wave PAW DFT in our DFT code, at the one k-point (¼, ¼, ¼) and at the film's own fixed lattice. r²SCAN found the structures, with the middle of a smooth cutoff at 330 eV in the searches and then at 540 eV. HSE06, DD-PBE0 and HISS are single points at those structures, at 510 eV. DD-PBE0 has 1/ε∞ = 0.242 of exact exchange, by the film's calculated ε∞, and HISS is a double range-separated hybrid. An even number of electrons was relaxed without spin, and then tested for a lower magnetic state in r²SCAN, but in the hybrids only at saddles with a narrow gap. \"HSE06, relaxed\" is no single point, but has each structure converged again in HSE06. At each charge DFT relaxed starting structures about the site, and for a full shell that stayed there a learned potential proposed more. The lowest form at the site was taken, which needn't be the lowest in the cell. Where hops were searched, it then settled, step by step, into any lower minimum that it reaches with its electrons kept, either over less than 0.2 eV or, if that minimum is no hop away, by a way no higher than its lowest hop. Values are for the settled form unless they say otherwise. A vacancy lies at that O site of the perfect film which is left over when all O are matched to those by the least movement, so it can move while trapped electrons stay on some of the same metals. An ionised one often settles at another site, and its main level then includes that move. Annealing, which wasn't done, would let an ionised one find lower sites and the glass close up further about it, and so raise its levels. Where no other start held two electrons, some moved metals or an O by 1 to 3 Å to make room for them, and how fast such a form arises is unknown. A formation energy has the Fermi level at the conduction edge, counts O from ½O₂ and H from ½H₂ at rest, and has Kumagai and Oba's correction for a charge's images. A level (q/q′) is the Fermi level at which those charges tie. Levels are counted from the same method's conduction edge in the perfect cell, with its atoms at rest, so a negative one is in the gap and a positive one in the band. That edge is at Γ, from a 2×2×2 mesh. Electrons that spread over more than a quarter of the atoms are the band's, and give no value. Atoms' shares and charges, lengths and harmonic wavenumbers are r²SCAN's. A free energy adds the ideal gas and three modes for each atom that comes or goes, and no other change in the film's vibrations or edges. To see whether the glass itself had relaxed, each full shell's form was undone, with any missing O put back in the best of up to 25 holes. A form one hop away wasn't, and may include such a gain. It's the end of one of the lowest few hops, and others may end lower. A metal counts as bonded to O and to H within 2.65 and 2.45 Å for In and 2.6 and 2.35 Å for Sn. A bond to O is broken or made if it passes that by 0.15 Å on both sides. Coordinates are in Å from the O, the vacant site, the H or the middle of two H.", "film's_making": "The film is modelled by 6 cubic and periodic cells of 153 atoms, with no surface and no hydrogen of their own. They're fully oxidised (In at +3, Sn at +4), so no cation dopes them, and they have no carriers. A learned potential cooled each from a melt, at 30 K/ps from 1,900 to 700 K, at no pressure. Its cations began mixed at random, and cells so small can't show whether they would separate. 6 more of this film's cells were dropped for beginning to crystallise. r²SCAN relaxed the cells to zero pressure, though a cube keeps a shear stress, mostly of 1 to 2 GPa, and aged them: it put a vacancy (neutral, and +2) or a proton at each O, or a hydride beside each metal atom, relaxed, undid that and relaxed again, and kept forms that were over 0.04 eV lower with no O–O or metal–metal bond. A wider search can still find lower ones. A sputtered or ALD film isn't made so, and its structure may differ.", "known_errors": "A random sample of defects was repeated, across some tens of amorphous oxides of In or Sn with various other cations. At the same structures, 34 r²SCAN levels differed in VASP by 0.03 eV, and 70 formation energies by 0.05 (root mean squares; 2 and 4% of the gap). From each method's conduction edge, 136 levels lay on average 0.53 eV higher in r²SCAN than in the RPA with G₀W₀'s edge, and 0.38 higher in HSE06 (20 and 14% of G₀W₀'s gap). DD-PBE0's and HISS's differed from the RPA's by 2 and 4% of it (root mean squares), though their gaps are 19 and 23% wider. None of those was a one-electron level, or that of a hydroxyl's own search. The following tests are of the same methods in amorphous In–Ga–Zn oxides, and not in this film. At 34 sites r²SCAN's search was repeated with twice the effort and another seed. Of their 60 forms, 49 kept their energy within 0.05 eV. Seven came out lower, by up to 0.4 eV (about 30% of r²SCAN's gap), and four higher, by up to 0.75. Forms in five compositions were relaxed again in cells eight times as large, in r²SCAN at the lower cutoff and with no new search. Some bare vacancies then gave their electrons to the band, and fell by 0.4 to 1.5 eV (30% of r²SCAN's gap or more), so the small cell can hold forms that a film wouldn't. They were all three neutral ones whose filled level lay within 0.3 eV of the conduction edge, three of 13 from there to 0.7, and seven of nine at +1 within 0.6, but none of 13 deeper forms. With electrons kept at the defect, 39 levels moved by 0.05 eV (root mean square; 4% of that gap), and 81 formation energies by 0.06, but 20 others, in which more than five atoms move over 0.5 Å, by 0.18 (15%). Where the ionised vacancy barely stays at its site, how far it settles depends on the search. ", "lab_check": "Nothing that this method gives for defects in this film has been checked against measurements. Against six measured amorphous oxides with Sn or Mg, HSE06's gaps were on average 31% too narrow, and HISS's and DD-PBE0's 12 and 15% off (root mean squares). What follows is of the same method in oxides of In, Ga and Zn alone. We found no measured thermodynamic level or formation energy of this defect in an amorphous film, so those and their trends with composition are unchecked. In crystalline ZnO, each method makes the vacancy deep, with no stable +1 charge, as is observed. Its filled level's depth there was 32% (1.0 eV) less than its absorption peak's energy in HSE06, which misses our bar of 0.8 eV, and 9 to 11% less in DD-PBE0 and HISS. With no bar set, 53 neutral vacancies' filled levels in amorphous InGaZnO₄ were compared with the mean optical depths of states in two sorts of transistor, which were put down to vacancies only by comparison with DFT. On average HSE06's were 17 and 31% too shallow, DD-PBE0's 36 and 13% too deep, and HISS's within 15%. HSE06's gap of amorphous InGaZnO₄ is 21% under measured ones, and DD-PBE0's and HISS's are 8 to 9% over.", "cell": {"atoms": "In54 Sn6 O93", "side_Å": 12.61, "film's_density_g/cm³": 6.94}, "site": "cell 4, site 101 (In4), an O that was chosen at random, apart from its cell's others", "that_O_in_the_perfect_film": {"its_metals_(and_how_many_O_each_has)": "In at 2.13 Å (5 O), In at 2.14 Å (6 O), In at 2.21 Å (6 O), In at 2.25 Å (6 O)", "Bader_charge_e": -1.28, "electron's_potential_energy_over_the_mean_at_O_eV": -0.27, "atoms_within_3.5_Å_xyz": "O 0.00 0.00 0.00; In -0.50 -0.92 -1.85; In -1.71 1.28 0.13; In 1.15 -0.68 1.76; In 1.48 1.64 -0.44; O -1.45 1.03 -2.15; O 2.54 -0.08 -1.20; O 1.53 1.50 1.86; O -0.30 2.89 0.18; O 1.49 -2.54 0.79; O -2.97 -0.30 0.91; O -0.59 -1.45 2.74; O -1.69 1.42 2.51"}, "cell's_gap_eV": {"r²SCAN": 1.04, "HSE06": 1.98, "DD-PBE0": 2.59, "HISS": 2.89, "HSE06, relaxed": 2.07}, "calculated_static_permittivity_in_the_correction": 17.5, "charges": [{"charge": "+2", "starting_structures": "24, of which 10 went to another place or bonding", "has_settled_at_another_O_site": {"its_metals_(and_how_many_O_each_has)": "In at 2.09 Å (6 O), In at 2.14 Å (5 O), In at 2.16 Å (6 O)", "Bader_charge_e": -1.28, "electron's_potential_energy_over_the_mean_at_O_eV": 0.63}, "from_the_chosen_site_Å": 2.81, "film's_change": {"furthest_move": "O by 2.59 Å", "move_over_0.5_Å": "5 O", "bonds_broken": "4 In–O", "bonds_made": "8 In–O and 1 Sn–O"}, "atoms_within_3.5_Å_xyz": "O -1.01 1.59 -1.29; In 0.30 0.27 -2.26; In -1.08 1.88 0.82; O 0.50 -1.72 -1.55; In 0.67 -2.24 0.75; O -2.33 0.13 1.05; O 0.88 -0.31 2.58; O 2.37 0.78 -1.59; O 0.75 2.90 0.56; O -1.08 -2.39 1.77; In -2.98 -0.78 -0.78; In -1.32 -0.59 2.87; O 2.59 -2.04 0.12; O -1.88 -1.01 -2.61", "formation_energy_eV": {"r²SCAN": 1.56, "HSE06": 1.65, "DD-PBE0": 2.2, "HISS": 2.84, "HSE06, relaxed": 1.74}, "of_which_the_images'_correction_in_r²SCAN_eV": 0.35, "formation_energy_at_the_chosen_site,_before_it_settles_eV": {"r²SCAN": 2.18, "HSE06": 2.3, "DD-PBE0": 2.85, "HISS": 3.54}}, {"charge": "+1", "starting_structures": "5, of which 4 gave electrons to the conduction band", "trapped_electrons": {"in_a_bond_or_lone_pair_whose_level_is_mixed_with_r²SCAN's_highest_valence_state,_or_lies_under_it": "Sn with 3 O (and gains 0.76 e), In with 5 O (and gains 0.19 e)", "closest_of_those_metals": "Sn–In at 2.98 Å, against 3.75 in the perfect film"}, "film's_change": {"furthest_move": "O by 1.67 Å", "move_over_0.5_Å": "32 O, 1 Sn and 11 In", "bonds_broken": "22 In–O and 4 Sn–O", "bonds_made": "20 In–O and 1 Sn–O"}, "trapped_electrons'_Kohn–Sham_level_eV": {"HSE06": -1.99, "DD-PBE0": -2.59, "HISS": -2.86, "HSE06, relaxed": -1.84}, "formation_energy_eV": {"r²SCAN": 6.59, "HSE06": 6.72, "DD-PBE0": 6.99, "HISS": 7.8, "HSE06, relaxed": 6.77}, "of_which_the_images'_correction_in_r²SCAN_eV": 0.17}, {"charge": "0", "starting_structures": "72, of which 53 gave electrons to the conduction band and 4 went to another place or bonding", "trapped_electrons": {"of_the_highest_filled_level": "In with 5 O has 10% (and gains 0.33 e), In with 5 O has 9% (and gains 0.33 e)", "closest_of_those_metals": "In–In at 2.99 Å, against 3.20 in the perfect film"}, "film's_change": {"furthest_move": "O by 1.16 Å", "move_over_0.5_Å": "6 O and 5 In", "bonds_broken": "7 In–O", "bonds_made": "9 In–O and 1 Sn–O"}, "atoms_within_3.5_Å_xyz": "In 0.07 -1.11 -1.58; In -1.71 0.98 -0.39; In 1.55 1.59 -0.48; In 1.22 -0.74 1.89; O 1.09 -2.20 0.35; O 2.17 -0.30 -1.21; O -0.30 2.58 0.07; O 1.50 1.41 1.79; O -2.13 -1.29 -1.43; O -2.92 -0.18 1.04; O -1.60 1.09 -2.52; O -0.56 -1.42 2.83", "trapped_electrons'_Kohn–Sham_level_eV": {"r²SCAN": 0.2, "HSE06": -0.06, "DD-PBE0": -0.61, "HISS": -0.28, "HSE06, relaxed": -0.33}, "formation_energy_eV": {"r²SCAN": 3.58, "HSE06": 3.34, "DD-PBE0": 3.38, "HISS": 4.02, "HSE06, relaxed": 3.37}}], "level_(+2/0)_from_the_conduction_edge_eV": {"r²SCAN": 1.01, "HSE06": 0.85, "DD-PBE0": 0.59, "HISS": 0.59, "HSE06, relaxed": 0.81}, "stable_charge_at_the_conduction_edge,_before_any_hop": {"r²SCAN": "+2", "HSE06": "+2", "DD-PBE0": "+2", "HISS": "+2", "HSE06, relaxed": "+2"}, "those_methods_agree_on_it": true, "levels_with_every_charge_at_the_chosen_site_eV": {"(+2/0)": {"r²SCAN": 0.7, "HSE06": 0.52, "DD-PBE0": 0.26, "HISS": 0.24}}, "notes": ["At charge +2, the film doesn't go back once the defect is undone, but in r²SCAN stays 0.05 eV over where it began.", "At charge +1, the form given is a separate and much higher structure, and not the lowest charge's form with one electron fewer, so no level is taken from it.", "At charge 0, in r²SCAN, HSE06 and HISS, the highest filled level lies over the conduction edge or within 0.3 eV of it, so in a larger cell the band may take its electrons.", "At charge 0, r²SCAN's search found a way under 0.2 eV high on which it gives electrons to the conduction band.", "At charge 0, the first starts gave no form, so further ones moved metals or an O by 1 to 3 Å, and how fast this one arises is unknown.", "At charge 0, the film doesn't go back once the defect is undone, but in r²SCAN stays 0.05 eV over where it began."], "note_on_the_runs": "A run of rough relaxations has up to four, with the time of all and the steps of the longest.", "run_times": ["rough r²SCAN relaxations of a search, in our DFT code, 53 runs (152 to 153 atoms): 58 to 2,868 s each on 4 vCPUs (AMD EPYC, Intel Xeon).", "relaxations with a learned potential, and not DFT, 2 runs (152 atoms): 8 to 12 s each on one shared H100.", "r²SCAN relaxation and single point, in our DFT code, 7 runs (152 to 153 atoms): 145 to 682 s each on 8 vCPUs (AMD EPYC, Intel Xeon).", "single points in HSE06, DD-PBE0, HISS, with the search for lower states, in our DFT code, 5 runs (152 to 153 atoms): 34 to 132 s each on one H100.", "HSE06 relaxation and single point, in our DFT code, 5 runs (152 to 153 atoms): 21 to 56 s each on one H100.", "the molecule O₂ in each method, in our DFT code (2 atoms): 290 s on 8 vCPUs (AMD EPYC).", "r²SCAN force constants by finite differences, in our DFT code (153 atoms): 313 s on 8 vCPUs (Intel Xeon).", "single points in r²SCAN, HSE06, DD-PBE0, HISS, with the search for lower states, in our DFT code (153 atoms): 103 s on one H100.", "single points in HSE06, with the search for lower states, in our DFT code (153 atoms): 47 s on one H100."]}